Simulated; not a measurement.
{"formula": "Sc3GaO6", "space_group": "Cmc2_1", "property": "second-order optical susceptibility", "method": {"name": "r²SCAN perturbation theory to third order, for the electrons at low frequency with the ions held", "program": "The DFT code, with our own scripts for the figures over directions", "known_error": "In our tests on 17 crystals with gaps over 1.5 eV in r²SCAN, a main entry was typically 15% from the one measured with infrared light and at worst 3 times it, in NaNO₂, and small entries were far rougher."}, "notes": ["The response has local fields but no excitons, and keeps r²SCAN's own gap, which is about 4.7 eV on its k-mesh, though a mesh can miss the band edges.", "d is half of χ⁽²⁾, in Voigt's notation with x, y and z along a, b and c. Symmetry, and Kleinman's at low frequency, gives the entries that aren't listed, and all change sign in the inverted crystal.", "A powder's d is Kurtz and Perry's root mean square over orientations, which ignores phase matching. The largest d is a size, without its sign.", "Miller's ratio is the powder's d over the cube of the mean linear susceptibility.", "The remaining notes are on the crystal's structure and ground state.", "The gap in r²SCAN is typically 20 to 30% too narrow, by our tests."], "caution": "The crystal's structure or ground state is in some doubt; see the notes after the results.", "values": {"powder_d_pm_per_V": 1.57, "largest_d_with_pump_and_harmonic_polarised_alike_pm_per_V": 2.88, "light_polarised_for_that_d": "along c", "d_pm_per_V": {"d33": -2.88, "d31": 1.65, "d32": 1.2}, "refractive_indices_for_light_polarised": {"along a": 2.087, "along b": 2.07, "along c": 2.121}, "miller_ratio_pm_per_V": 0.041}, "structure": {"cell": {"a": 8.285, "b": 10.42, "c": 5.117}, "sites": [["Sc", "4a", 0, 0.0995, 0], ["Sc", "8b", 0.1929, 0.3967, 0.0573], ["Ga", "4a", 0, 0.3038, 0.5798], ["O", "4a", 0, 0.2844, 0.227], ["O", "4a", 0, 0.4625, 0.7453], ["O", "8b", 0.1617, 0.0236, 0.2779], ["O", "8b", 0.1639, 0.2288, 0.7737]], "relaxed_in": "r²SCAN", "starting_structure": "a calculated one from the Alexandria database"}, "ground_state": {"method": "r²SCAN", "program": "dft", "energy_above_hull_meV_per_atom": 61, "magnetic_order": "none"}, "notes_on_the_results": {"notes": ["The remaining notes are on the crystal's structure and ground state.", "Another structure of this formula, one from Alexandria in space group R-3, lies 50 meV per atom below the crystal."]}, "run_times": {"this_property": ["r²SCAN DFPT Raman tensors and χ⁽²⁾ with their ground state (20 atoms, 3×3×3 k-mesh, 36-point k-mesh for the density and further k-points of its own for the field's response): 57 s on 16 vCPUs (AMD EPYC)."]}}